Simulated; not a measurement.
{"formula": "ScRhCu4", "space_group": "F-43m", "property": "electric field gradients and quadrupole couplings", "method": {"name": "r²SCAN", "program": "dft", "known_error": "In our tests on 74 crystals, 83 quadrupole couplings of various elements lay typically 10% from the measured ones, and within 25% four times in five, though small ones can be far off."}, "notes": ["The gradients are for atoms at rest. Vzz is the tensor's principal value of largest size. A coupling is the size of eQVzz/h, for the isotope's tabulated quadrupole moment Q (Stone, IAEA, INDC(NDS)-0833, 2021)."], "structure": {"cell": {"a": 6.816}, "sites": [["Sc", "4a", 0, 0, 0], ["Rh", "4c", 0.25, 0.25, 0.25], ["Cu", "16e", 0.6245, 0.6245, 0.6245]], "relaxed_in": "r²SCAN", "starting_structure": "a calculated one from the Alexandria database"}, "values": {"sites": {"Sc": {"Vzz_1e21_V_per_m2": 0.0}, "Rh": {"Vzz_1e21_V_per_m2": 0.0}, "Cu": {"Vzz_1e21_V_per_m2": -1.27, "asymmetry": 0.0, "Vzz_axis": "along ⟨111⟩", "isotope": "63Cu", "quadrupole_coupling_size_MHz": 6.74, "highest_NQR_line_MHz": 3.37}}}, "ground_state": {"method": "r²SCAN", "program": "dft", "energy_above_hull_meV_per_atom": 74, "magnetic_order": "none"}, "notes_on_the_results": {"notes": ["Among the atoms of Cu, Vzz lies along 4 different directions.", "By Löwdin's projections, Cu's d orbitals hold 9.75 electrons, and dxy + dx²−y² − (dxz + dyz)/2 − dz² is +0.02, with z along the axis of Vzz. These counts move charge from anions to cations, so they compare only between sites with like neighbours, and to about 0.03 electron. A positive imbalance makes Vzz more positive, but uneven p orbitals, which aren't counted, often outweigh it."]}, "run_times": {"this_property": ["r²SCAN single point with electric field gradients, 2 runs (6 atoms): 24 s (13×13×13 k-mesh) and 38 s (17×17×17 k-mesh) on 4 vCPUs (AMD EPYC).", "r²SCAN single point (6 atoms, 10×10×10 k-mesh): 15 s on 4 vCPUs (AMD EPYC).", "Together these used 5.1 vCPU-minutes."]}}